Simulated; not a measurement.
{"material": "amorphous SiO₂/largely crystalline HfO₂ with an oxide layer of Ba, at 10.9×10¹⁴ cations/cm²", "family": "thinner and thicker dipole layers between amorphous silica and largely crystalline hafnia", "design": {"dopant": "Ba", "codopant": null, "share": 50, "cations": 12}, "added_cations_1e14_per_cm2": {"Ba": 10.88}, "method": "Learned potentials made this structure. NEP89 quenched the two films, and PET-MAD relaxed them, and then, with every mass set to 25 u, melted the middle of the stack at 5000 K, held it at 3200 K for 4.5 ps, cooled it to 1400 K in 9 ps and then to 100 K, and relaxed it. r²SCAN at 500 eV (PAW, Γ point, dipole correction) then relaxed it for up to 12 steps, towards 0.12 eV/Å. Atoms tagged 0 stayed where the potentials put them, and those tagged 2 moved as one body. The undoped stacks' and crystalline oxides' values were calculated beforehand in the DFT code, with the same PAW files. A threshold shift is the vacuum step of a blank, which is the same stack with a layer of HfO₂, less this stack's. The blank's layer has as many cations as this one. What HSE06 adds to the blank is taken from a blank with eight. No cell was tested for whether bonds still join the silica to the hafnia.", "check_against_measurements": "At this dose the method failed its check. With La, Al and Y, mean shifts from the blank were 0.37 V off, where predicting no shift gives 0.29, though the three came out in the measured order. From the stack with no layer, which wasn't the check's zero, they were 0.20 V off. The measured values were interpolated or scaled from other doses, and the other elements and quantities are unchecked at this one. No measured shift was compared for Ba.", "limits": "There is no silicon channel, gate metal or fixed charge, and the layer was put at the interface by hand. The potentials have no explicit long-range electrostatics. PET-MAD's energies favour large dipoles more than r²SCAN's do, so it probably exaggerates differences between layers. The slab's free faces can set its gap. The melt's height is fixed by an assumed volume for each oxide, which the added thickness mostly repeats.", "note": "This is one small glass. Its step scatters from glass to glass by 0.6 to 1.2 V, depending on the layer, so only the mean of many is a prediction. A state's shares are as the DFT code divides it among the atoms, and another division would give other shares.", "zero_of_the_shifts": "The blank only adds HfO₂ to HfO₂, which should shift nothing, yet its vacuum step lies 0.41 ± 0.05 V from that of the stack with no layer, for an unknown cause. So the zero of these shifts is unsure by about that much, and those from the blank were mostly more negative than the measured ones.", "threshold_shift_of_all_cells_V": {"mean": -1.905, "standard_error": 0.092, "cells": 128, "mean_from_the_stack_with_no_layer": -1.495}, "r2SCAN": {"vacuum_step_hafnia_less_silica_eV": 0.256, "slab_gap_eV": 3.348, "highest_filled_state_shares": {"O": 0.94, "Si": 0.0, "Hf": 0.03, "Ba": 0.03}, "lowest_empty_state_shares": {"O": 0.57, "Si": 0.07, "Hf": 0.02, "Ba": 0.34}, "threshold_shift_V": -2.034, "largest_force_left_eV_per_angstrom": 0.1, "dopants": {"Ba": {"effective_coordination_number": 4.95, "oxygen_bond_angstrom": 2.646, "share_of_its_oxygens_on_Si": 0.46, "share_of_its_oxygens_on_Hf": 0.49}}, "Si_O_Si_bridges": 43, "oxygens_on_one_Si": 10, "O_O_bonds": 0}, "structure_from_the_learned_potentials": {"cell_angstrom": [10.5, 10.5, 31.0], "elements": "O O O Si O O Si Si O O O O O O Si O O Si Si O O O Si O O Si Si Si Si O O O Si Si O O O O O O O O O Si O Si O O O O O O Si Si Si O Si O Si O Si O O Si O Si Si O O O O O O O Hf O O O Hf O O O Hf O O O O Hf Hf Hf O Hf Hf Hf O Hf Hf O Hf O Hf Hf O O O Hf Hf O O O O O Hf O O O Hf O O O Hf Hf O Hf O Hf Hf O O O O O O O O O Hf O O O O O O O Ba O Ba Ba Ba O Ba O Ba Ba O O Ba Ba O O Ba O Ba O O O Ba O", "tags": "001010111011001110000110000011110101011110001100110011000111111100001100212122211211121222112121112111212212211112122212222121111112221122221212111111111111111111111111", "positions_angstrom": [[1.993, 1.491, 8.689], [4.124, 2.274, 7.292], [10.173, 8.148, 12.22], [9.264, 4.665, 5.768], [8.994, 9.228, 10.112], [5.684, 2.677, 5.261], [4.946, 8.932, 8.939], [3.298, 0.607, 15.473], [6.142, 2.865, 10.509], [8.797, 4.752, 7.322], [7.592, 8.989, 12.245], [0.632, 5.697, 9.426], [2.145, 7.383, 7.752], [10.11, 0.345, 8.444], [5.952, 6.134, 9.511], [6.129, 9.382, 9.991], [3.642, 3.19, 9.617], [0.971, 0.713, 7.682], [4.201, 2.12, 5.686], [4.209, 0.537, 5.324], [8.827, 8.846, 5.778], [1.456, 3.741, 11.141], [8.651, 10.407, 9.056], [0.707, 1.694, 6.399], [6.186, 9.282, 5.757], [2.077, 8.446, 6.52], [9.853, 7.606, 6.087], [4.667, 9.713, 6.145], [4.714, 3.713, 10.729], [2.362, 8.634, 12.184], [8.123, 4.667, 13.83], [6.752, 4.997, 8.691], [0.854, 7.152, 8.717], [9.131, 3.929, 12.873], [7.365, 2.613, 7.391], [4.853, 5.308, 10.368], [4.688, 10.034, 7.734], [5.307, 7.353, 8.581], [3.622, 8.944, 9.89], [1.005, 8.166, 9.979], [3.817, 0.305, 11.829], [10.065, 7.369, 7.714], [2.804, 2.816, 5.113], [7.881, 3.848, 8.309], [2.055, 10.056, 15.425], [7.719, 2.473, 10.62], [1.689, 9.894, 7.124], [1.978, 3.761, 7.39], [9.658, 4.915, 11.641], [6.823, 6.938, 10.654], [3.549, 8.567, 5.844], [7.71, 10.076, 7.781], [3.73, 9.276, 11.484], [0.617, 5.051, 10.936], [2.926, 2.761, 8.259], [8.186, 3.61, 5.095], [1.425, 3.113, 6.005], [5.016, 8.387, 12.1], [9.142, 9.337, 11.752], [7.934, 0.996, 10.02], [6.453, 8.39, 11.262], [8.221, 2.676, 12.125], [4.29, 3.463, 12.238], [1.099, 7.799, 11.558], [9.304, 6.249, 5.351], [7.235, 2.443, 5.769], [7.643, 9.903, 6.17], [7.726, 0.898, 5.479], [8.631, 3.377, 9.626], [10.392, 3.162, 13.571], [0.268, 4.088, 5.434], [0.856, 7.983, 5.536], [8.29, 4.847, 25.853], [9.341, 8.436, 22.257], [1.746, 3.094, 25.477], [0.398, 1.236, 18.39], [8.288, 1.348, 25.848], [0.274, 10.095, 24.091], [9.661, 8.344, 24.378], [4.254, 4.774, 22.177], [6.856, 1.355, 22.101], [0.272, 3.096, 24.09], [5.294, 8.582, 20.428], [9.201, 10.238, 20.177], [9.251, 4.892, 22.252], [2.997, 10.102, 23.894], [3.924, 8.33, 22.015], [1.747, 10.095, 25.479], [1.747, 6.594, 25.472], [6.997, 6.595, 25.481], [4.153, 2.965, 20.199], [2.73, 3.13, 21.742], [4.413, 8.347, 24.375], [2.765, 10.265, 21.82], [3.041, 8.347, 25.845], [8.017, 10.159, 21.791], [7.822, 6.612, 21.8], [6.782, 8.45, 21.907], [6.994, 3.094, 25.477], [9.386, 2.909, 20.285], [5.448, 1.395, 20.698], [8.11, 3.152, 21.777], [0.598, 1.346, 25.905], [6.498, 10.228, 19.981], [3.041, 4.844, 25.843], [9.66, 1.345, 24.378], [0.247, 1.358, 20.421], [5.85, 8.349, 25.905], [5.523, 3.094, 24.087], [1.577, 2.922, 20.072], [9.402, 1.307, 22.266], [1.304, 7.313, 20.982], [4.542, 6.48, 17.81], [2.999, 6.597, 23.889], [1.629, 1.415, 22.063], [5.525, 6.597, 24.091], [4.408, 1.344, 24.377], [0.6, 4.848, 25.903], [6.834, 4.832, 21.728], [8.248, 10.095, 23.894], [6.996, 10.095, 25.477], [9.659, 4.846, 24.378], [8.291, 8.345, 25.851], [5.39, 4.694, 20.277], [0.6, 8.342, 25.904], [2.841, 6.361, 21.712], [10.289, 8.44, 20.327], [3.158, 6.093, 16.489], [3.992, 10.384, 20.259], [4.16, 1.367, 22.296], [6.681, 2.926, 20.068], [8.247, 6.595, 23.895], [0.275, 6.594, 24.083], [5.849, 4.845, 25.902], [6.13, 6.717, 20.073], [1.672, 4.796, 21.969], [4.412, 4.845, 24.373], [5.847, 1.344, 25.904], [2.994, 3.091, 23.89], [3.04, 1.347, 25.853], [3.596, 5.88, 19.847], [8.245, 3.099, 23.893], [8.883, 6.882, 20.183], [5.527, 10.096, 24.085], [8.338, 6.893, 17.682], [3.758, 0.916, 17.032], [6.866, 4.208, 15.826], [9.922, 0.978, 14.858], [3.748, 7.901, 14.69], [4.471, 8.379, 18.574], [2.788, 3.098, 17.908], [5.392, 4.692, 18.176], [1.443, 1.343, 11.428], [0.187, 5.056, 19.84], [1.416, 6.238, 11.849], [9.727, 0.172, 12.364], [2.033, 9.576, 18.054], [8.444, 2.199, 18.098], [3.005, 2.021, 14.726], [5.845, 7.226, 16.474], [2.321, 4.186, 13.698], [7.513, 1.403, 15.682], [6.023, 10.052, 17.007], [10.476, 8.084, 18.405], [8.783, 4.557, 17.388], [1.261, 9.934, 20.549], [5.719, 1.437, 13.257], [4.61, 10.29, 14.865]]}, "structure_after_r2SCAN": {"cell_angstrom": [10.5, 10.5, 31.0], "elements": "O O O Si O O Si Si O O O O O O Si O O Si Si O O O Si O O Si Si Si Si O O O Si Si O O O O O O O O O Si O Si O O O O O O Si Si Si O Si O Si O Si O O Si O Si Si O O O O O O O Hf O O O Hf O O O Hf O O O O Hf Hf Hf O Hf Hf Hf O Hf Hf O Hf O Hf Hf O O O Hf Hf O O O O O Hf O O O Hf O O O Hf Hf O Hf O Hf Hf O O O O O O O O O Hf O O O O O O O Ba O Ba Ba Ba O Ba O Ba Ba O O Ba Ba O O Ba O Ba O O O Ba O", "tags": "001010111011001110000110000011110101011110001100110011000111111100001100212122211211121222112121112111212212211112122212222121111112221122221212111111111111111111111111", "positions_angstrom": [[1.993, 1.491, 8.689], [4.124, 2.274, 7.292], [10.108, 8.204, 12.219], [9.264, 4.665, 5.768], [8.943, 9.279, 10.142], [5.684, 2.677, 5.261], [4.95, 8.905, 8.907], [2.863, 0.609, 15.162], [6.114, 2.912, 10.488], [8.797, 4.752, 7.322], [7.507, 8.982, 12.261], [0.655, 5.701, 9.421], [2.145, 7.383, 7.752], [10.11, 0.345, 8.444], [5.949, 6.144, 9.479], [6.093, 9.38, 9.985], [3.626, 3.219, 9.615], [0.971, 0.713, 7.682], [4.201, 2.12, 5.686], [4.209, 0.537, 5.324], [8.827, 8.846, 5.778], [1.451, 3.797, 11.199], [8.64, 10.444, 9.064], [0.707, 1.694, 6.399], [6.186, 9.282, 5.757], [2.077, 8.446, 6.52], [9.853, 7.606, 6.087], [4.667, 9.713, 6.145], [4.684, 3.763, 10.734], [2.27, 8.751, 12.079], [7.973, 4.842, 13.716], [6.756, 5.003, 8.673], [0.854, 7.152, 8.717], [9.035, 4.057, 12.858], [7.365, 2.613, 7.391], [4.817, 5.341, 10.303], [4.688, 10.034, 7.734], [5.365, 7.356, 8.502], [3.599, 8.822, 9.804], [0.921, 8.205, 9.939], [3.768, 0.344, 11.575], [10.065, 7.369, 7.714], [2.804, 2.816, 5.113], [7.881, 3.848, 8.309], [1.593, 10.088, 15.129], [7.686, 2.519, 10.621], [1.689, 9.894, 7.124], [1.978, 3.761, 7.39], [9.628, 4.985, 11.609], [6.78, 6.945, 10.654], [3.549, 8.567, 5.844], [7.71, 10.076, 7.781], [3.668, 9.299, 11.358], [0.605, 5.09, 10.946], [2.926, 2.761, 8.259], [8.186, 3.61, 5.095], [1.425, 3.113, 6.005], [4.919, 8.418, 12.061], [9.049, 9.385, 11.787], [7.904, 1.043, 10.006], [6.378, 8.387, 11.266], [8.186, 2.761, 12.119], [4.314, 3.578, 12.268], [1.011, 7.869, 11.517], [9.304, 6.249, 5.351], [7.235, 2.443, 5.769], [7.643, 9.903, 6.17], [7.726, 0.898, 5.479], [8.629, 3.398, 9.627], [10.259, 3.33, 13.64], [0.268, 4.088, 5.434], [0.856, 7.983, 5.536], [7.504, 4.896, 25.488], [8.579, 8.472, 21.868], [0.96, 3.144, 25.112], [-0.427, 1.27, 17.948], [7.502, 1.397, 25.484], [-0.512, 10.145, 23.727], [8.874, 8.394, 24.014], [3.476, 4.83, 21.813], [6.079, 1.374, 21.773], [-0.514, 3.146, 23.725], [4.535, 8.616, 20.084], [8.435, 10.289, 19.792], [8.496, 4.954, 21.86], [2.211, 10.152, 23.529], [3.14, 8.368, 21.642], [0.96, 10.145, 25.115], [0.96, 6.643, 25.108], [6.211, 6.644, 25.116], [3.416, 3.009, 19.872], [1.949, 3.167, 21.376], [3.626, 8.396, 24.011], [1.989, 10.318, 21.469], [2.254, 8.396, 25.481], [7.261, 10.202, 21.428], [7.108, 6.672, 21.42], [6.013, 8.485, 21.528], [6.207, 3.144, 25.113], [8.636, 2.949, 19.931], [4.688, 1.425, 20.375], [7.358, 3.201, 21.432], [-0.188, 1.395, 25.541], [5.74, 10.273, 19.632], [2.255, 4.894, 25.479], [8.874, 1.395, 24.013], [-0.521, 1.401, 20.02], [5.063, 8.398, 25.541], [4.736, 3.143, 23.723], [0.848, 2.933, 19.654], [8.629, 1.348, 21.887], [0.547, 7.345, 20.561], [3.944, 6.46, 17.524], [2.213, 6.646, 23.525], [0.84, 1.464, 21.677], [4.739, 6.646, 23.726], [3.622, 1.394, 24.013], [-0.187, 4.897, 25.538], [6.083, 4.91, 21.41], [7.462, 10.145, 23.53], [6.21, 10.145, 25.113], [8.872, 4.895, 24.014], [7.505, 8.395, 25.486], [4.657, 4.733, 19.993], [-0.186, 8.392, 25.539], [2.062, 6.406, 21.346], [9.537, 8.495, 19.924], [2.656, 5.928, 16.122], [3.228, 10.41, 19.905], [3.368, 1.405, 21.931], [5.935, 2.977, 19.796], [7.461, 6.645, 23.53], [-0.511, 6.644, 23.719], [5.062, 4.894, 25.538], [5.346, 6.75, 19.68], [0.9, 4.835, 21.572], [3.625, 4.894, 24.009], [5.06, 1.394, 25.539], [2.208, 3.14, 23.526], [2.253, 1.396, 25.489], [2.857, 5.915, 19.467], [7.458, 3.148, 23.529], [8.125, 6.958, 19.745], [4.741, 10.146, 23.72], [7.813, 6.98, 17.174], [3.252, 1.022, 16.706], [6.287, 4.374, 15.382], [9.581, 1.167, 14.954], [3.26, 7.906, 14.495], [3.794, 8.417, 18.161], [2.246, 3.22, 17.604], [4.709, 4.646, 17.873], [1.394, 1.387, 11.751], [-0.58, 5.076, 19.465], [1.371, 6.323, 11.839], [9.561, 0.224, 12.44], [1.424, 9.695, 17.76], [7.569, 2.301, 17.805], [2.592, 1.932, 14.264], [5.28, 7.171, 16.174], [2.198, 4.328, 13.741], [6.962, 1.43, 15.37], [5.503, 10.034, 16.804], [9.827, 8.217, 17.999], [8.056, 4.602, 17.073], [0.498, 9.984, 20.181], [5.596, 1.341, 13.154], [4.177, 10.246, 14.643]]}, "run_times": ["melt and quench of 2 cells with the learned potential PET-MAD, 64 runs (168 atoms): 2,013 to 5,289 s each on 4 vCPUs (AMD EPYC, Intel Xeon).", "r²SCAN relaxation, 127 runs (168 atoms): 137 to 1,746 s each on 16 vCPUs (AMD EPYC, Intel Xeon).", "HSE06 single point, 4 runs (168 atoms): 495 to 1,125 s each on 16 vCPUs (AMD EPYC, Intel Xeon).", "r²SCAN relaxation (168 atoms): 643 s on 16 vCPUs (AMD EPYC)."]}